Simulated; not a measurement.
{"formula": "Ca2PtGa7", "space_group": "P-4m2", "property": "orbital make-up of the electronic states", "method": {"name": "r²SCAN, with Löwdin's projections of the states", "program": "our DFT code", "known_error": "In our tests on 61 crystals, our DFT code and VASP agreed within 0.05 eV on a centre and 1 point on a share nine times in ten, but another choice of orbitals often changes a share by 10 to 60% of itself, and typically moves a centre by 0.1 eV, or by 0.3 for an early metal's d and 0.7 for a metal's p."}, "notes": ["Our DFT code projects the states on free atoms' orbitals, made orthogonal by Löwdin's method, and our own script averages over energy, so counts and shares are approximate.", "A shell's centre is the mean energy of the middle 80% of its filled states, over all its element's atoms, and its marks are the means around their 10% and 90% points. Its count includes its share of the bonds, so a formally empty shell has one too.", "Energies are from the Fermi level, and states are counted down to −12 eV, or −17 for Ga 4s and Ga 4p. A shell may have gaps between its marks, so its centre is a mean and needn't be a level. Weight in a distant band can pull a mark far out, and the centre too.", "Densities of states are of both spins, and are converged to about 5%, except beside narrow peaks and in dips. Those at the Fermi level are averaged over about 0.1 eV, so beside a steep edge they take in its tail.", "The rest of the states lies in shells that aren't named, such as most elements' outer s, or in no orbital, as between the atoms. Most metals' empty p shells aren't projected on, so their neighbours' counts and shares take in part of that weight.", "The empty d shell of Ca is projected on for the shares, and not for the counts.", "The d shell of Ca is wide enough to take in part of the neighbours' states, so its weight at the Fermi level can be too high.", "These states are calculated without spin–orbit coupling, which would split Pt 5d."], "values": {"filled_shells": {"Pt 5d": {"electrons_per_atom": 9.1, "centre_eV": -3.4, "lower_mark_eV": -5.0, "upper_mark_eV": -1.5}, "Ga 4s": {"electrons_per_atom": 1.1, "centre_eV": -6.91, "lower_mark_eV": -10.2, "upper_mark_eV": -2.1}, "Ga 4p": {"electrons_per_atom": 2.4, "centre_eV": -3.58, "lower_mark_eV": -8.3, "upper_mark_eV": -0.7}}, "states_at_the_fermi_level_per_eV_per_atom": 0.29, "mean_states_per_eV_per_atom_in_ranges_from_the_fermi_level": {"−1.5 to 0 eV": 0.38, "−0.3 to 0 eV": 0.3, "0 to 0.3 eV": 0.25, "0 to 1.5 eV": 0.27}, "shares_at_the_fermi_level_percent": {"Ga 4p": 56, "Ca 3d": 16, "Ga 4s": 12, "Pt 5d": 10, "the rest": 6}, "states_at_the_fermi_level_per_eV_per_atom_of_its_element": {"Ca 3d": 0.23, "Pt 5d": 0.28, "Ga 4s": 0.05, "Ga 4p": 0.23}}, "structure": {"cell": {"a": 4.201, "c": 10.895}, "sites": [["Ca", "2g", 0, 0.5, 0.2391], ["Pt", "1a", 0, 0, 0], ["Ga", "1b", 0.5, 0.5, 0], ["Ga", "1c", 0.5, 0.5, 0.5], ["Ga", "1d", 0, 0, 0.5], ["Ga", "2g", 0, 0.5, 0.6403], ["Ga", "2g", 0, 0.5, 0.8675]], "relaxed_in": "r²SCAN", "starting_structure": "a calculated one from the Alexandria database"}, "ground_state": {"method": "r²SCAN", "program": "our DFT code", "energy_above_hull_meV_per_atom": 39, "magnetic_order": "none"}, "notes_on_the_results": {"notes": ["Within 1.5 eV of the Fermi level the density of states, per eV and atom and averaged over about 0.1 eV, is highest (0.50) at −0.90 eV. Within 1.5 eV of the Fermi level it is lowest (0.20) at +0.35 eV."]}, "run_times": {"this_property": ["Our DFT code, r²SCAN single point with density of states, 2 runs (10 atoms, 324 k-points, 1,536-point k-mesh for the density of states): 20 to 21 s each on 16 vCPUs (AMD EPYC).", "Of these, the runs added for the analysis of the shells (methods run: r²SCAN) used 5.6 vCPU-minutes.", "Of these, the runs added for the analysis of the Fermi level (methods run: r²SCAN) used 5.3 vCPU-minutes.", "A calculation may also rest on runs that weren't added for it."]}}